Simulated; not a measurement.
{"formula": "Ca2Pd4SnGe3", "space_group": "P-4m2", "property": "electric field gradients and quadrupole couplings", "method": {"name": "r²SCAN", "program": "our DFT code", "known_error": "In our tests on 74 crystals, 83 quadrupole couplings of various elements lay typically 10% from the measured ones, and within 25% four times in five, though small ones can be far off."}, "notes": ["The gradients are for atoms at rest. Vzz is the tensor's principal value of largest size. A coupling is the size of eQVzz/h, for the isotope's tabulated quadrupole moment Q (Stone, IAEA, INDC(NDS)-0833, 2021). A site's number counts its element's sites in the structure's order.", "Spin–orbit coupling is left out, which can move the gradients at and beside Sn. In our tests it moved some heavy elements' by next to nothing, and Bi's in Bi₂Se₃ by over half."], "caution": "Some of these results are doubtful; see the notes after them.", "structure": {"cell": {"a": 4.302, "c": 10.575}, "sites": [["Ca", "2g", 0, 0.5, 0.2417], ["Pd", "1a", 0, 0, 0], ["Pd", "1b", 0.5, 0.5, 0], ["Pd", "2g", 0, 0.5, 0.6462], ["Sn", "1c", 0.5, 0.5, 0.5], ["Ge", "1d", 0, 0, 0.5], ["Ge", "2g", 0, 0.5, 0.8777]], "relaxed_in": "r²SCAN", "starting_structure": "a calculated one from the Alexandria database"}, "values": {"sites": {"Ca": {"Vzz_1e21_V_per_m2": 0.76, "asymmetry": 0.34, "Vzz_axis": "along c", "isotope": "43Ca", "quadrupole_coupling_size_MHz": 0.755, "highest_NQR_line_MHz": 0.16}, "Pd1": {"Vzz_1e21_V_per_m2": 4.3, "asymmetry": 0.0, "isotope": "105Pd", "quadrupole_coupling_size_MHz": 68.6, "highest_NQR_line_MHz": 20.6}, "Pd2": {"Vzz_1e21_V_per_m2": 4.38, "asymmetry": 0.0, "isotope": "105Pd", "quadrupole_coupling_size_MHz": 69.8, "highest_NQR_line_MHz": 20.9}, "Pd3": {"Vzz_1e21_V_per_m2": -3.13, "asymmetry": 0.37, "isotope": "105Pd", "quadrupole_coupling_size_MHz": 50.0, "highest_NQR_line_MHz": 14.6}, "Sn": {"Vzz_1e21_V_per_m2": -16.3, "asymmetry": 0.0}, "Ge1": {"Vzz_1e21_V_per_m2": -7.95, "asymmetry": 0.0, "isotope": "73Ge", "quadrupole_coupling_size_MHz": 37.7, "highest_NQR_line_MHz": 6.28}, "Ge2": {"Vzz_1e21_V_per_m2": -2.2, "asymmetry": 0.11, "isotope": "73Ge", "quadrupole_coupling_size_MHz": 10.4, "highest_NQR_line_MHz": 1.73}}}, "ground_state": {"method": "r²SCAN", "program": "our DFT code", "energy_above_hull_meV_per_atom": 30, "magnetic_order": "none"}, "notes_on_the_results": {"notes": ["The gradient at Pd1, Pd2 and Pd3 is what is left of large parts that cancel. In our repeats of gradients over 0.3 × 10²¹ V/m² that passed our other checks, our DFT code's and VASP's sizes differed by over a quarter at 3 of 36 sites of Pd and 12 of 55 of Pt.", "At Pd1, Pd2, Pd3, Sn, Ge1 and Ge2, a coarser mesh of k-points may change the gradient by up to a quarter, or by 0.04 × 10²¹ V/m² where it is small."]}, "run_times": {"this_property": ["Our DFT code, r²SCAN single point with electric field gradients (10 atoms, 1,960 k-points): 30 s on 16 vCPUs (AMD EPYC).", "Our DFT code, r²SCAN single point with electric field gradients (10 atoms, 968 k-points): 58 s on 4 vCPUs (AMD EPYC).", "Together these used 12 vCPU-minutes."]}}